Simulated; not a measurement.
{"step": "SiHN(C(CH3)(NCH3))(CH3)* → SiN(C(CH3)(NCH3))(CH3)* + H*", "face": "NiSi(111)", "about": "Part of a network of reactions for the thermal atomic layer deposition of NiSi on itself. The slab was cut from the crystal at rev-vdW-DF2's lattice (a = 5.156, b = 3.364, c = 5.600 Å), and is 8.2 Å thick, with its lowest 57% of atoms held and Ni and Si outermost. In rev-vdW-DF2 it had the lowest surface energy, by only 1 to 3%, of 39 endings of 9 low-index faces that aren't polar, each in its smallest cell, at chemical potentials midway between those of the film's equilibria with its two neighbouring solids. In rev-vdW-DF2's tests of this slab with Cl, CO and an adatom, a finer k-mesh than the energies' moved an energy of adsorption by up to 0.01 eV (0.8%), a wider cell (where the site was the same) by 0.009 eV (0.7%), and more held layers by 0.03 eV (2.3%), where the percentages are of those energies' mean size.", "method": "Plane-wave PAW DFT in our DFT code. rev-vdW-DF2 made the structures and vibrations, from starts that learned potentials proposed, and r²SCAN+rVV10, optB88-vdW and RPBE are single points on those structures. optB88-vdW is close kin to rev-vdW-DF2, so their agreement shows little, and RPBE has no dispersion, so it binds large fragments too weakly. A star marks what is adsorbed. Each fragment is alone in its cell on a clean face, where a film that grows is crowded and rough. Energies are electronic, with no zero-point energy unless they say so. The slab is Ni42Si48, with its lowest 51 atoms held, in a cell of 1.16 nm² by 27.5 Å, with a dipole correction. Its k-mesh is 2×2 shifted for structures and 3×3 shifted for energies, which are extrapolated from a Gaussian smearing of 0.2 eV. Each energy had a search for lower electronic states. rev-vdW-DF2's also tested for a magnet, and the other methods have spin only where it found one. Wavenumbers are with the slab held still, so by the reduced mass the stretch of a bond to one of its atoms is too low, by up to about half where that atom is much the lighter. Reactants and products are each at their lowest found, and apart, from runs that aren't among those timed here. Atoms count as bonded within 1.22 times the sum of their covalent radii plus 0.1 Å, and hollows of different stacking aren't told apart.", "search": "The learned potential PET-MAD began 18 scans and 40 guesses with the bonds half made, and refined the lowest, which it also tried at 24 other places. Another learned potential climbed from 32 copies of the lowest tops. DFT tried 1 of the lowest paths, and a lower one may exist. Moves between sites and conformers are taken to be faster than the step. One calculator jumped between all these structures, which is the likely cause of any warning on its trajectory's energy.", "known_errors": ["Against 15 barriers of small molecules on Ru, Rh, Ir and NiAl, derived from measurements (three are those of functionals that match molecular beams, one of them RPBE), the mean absolute error was 0.41 eV (46% of the mean size) in rev-vdW-DF2, 0.50 (55%) in r²SCAN+rVV10, 0.35 (39%) in optB88-vdW and 0.16 (18%) in RPBE. On average rev-vdW-DF2 put the 7 from the gas 0.56 eV (77%) too low, the 5 splittings on the surface 0.29 eV (31%) too low and the 3 recombinations 0.28 eV (22%) too high. In rev-vdW-DF2, 29 differences between them of over 0.2 eV (0.87 on average) were 58% off, and 86% had the right sign. So rev-vdW-DF2 missed our pass mark (0.2 eV and 25%, with differences under 50% off and 85% right in sign). RPBE met it. Trends between faces are barely tested. No measured case had a halogen, a precursor or a large ligand, or was on Mo or a silicide.", "A random 162 steps were searched again on PET-MAD alone, about three times as hard and from another seed. In rev-vdW-DF2 its top was over 0.1 eV lower (about 14% of a typical barrier) in 24, and that much higher in 11. Only 10 of the lower ones were converged saddles that lead to the products, and those were at most 0.5 eV lower.", "As a test of the program alone, VASP made r²SCAN+rVV10 single points on the same structures for 1099 steps of smaller fragments without spin. Its barriers differed from our DFT code's by a mean 0.004 eV (0.6% of their mean size), and by at most 0.03."], "outcome": "The top is a saddle that was converged on DFT's forces, with a negative curvature along its mode. DFT relaxations from its two sides gave the structures before and after it. Those could stop at 0.05 eV/Å, so either may be a shelf and no true minimum.", "top_above_the_reactants_eV": {"rev-vdW-DF2": 0.08, "r²SCAN+rVV10": 0.03, "optB88-vdW": 0.13, "RPBE": -0.35, "range": "0.48 eV, 325% of their mean size (0.10 eV without RPBE)"}, "reaction_energy_eV": {"rev-vdW-DF2": -0.7, "r²SCAN+rVV10": -0.86, "optB88-vdW": -0.64, "RPBE": -1.15, "range": "0.51 eV, 61% of their mean size (0.22 eV without RPBE)", "signs": "agree"}, "rates": {"about": "By transition-state theory, at kT/h over the highest in free energy of the top and the two sides, with no tunnelling, diffusion or count of equivalent paths. Where two fragments meet, a constant is per site, and is to be multiplied by both coverages. The adsorbate's atoms vibrate harmonically on a rigid slab, with imaginary modes and those under 50 cm⁻¹ raised to that, which understates the entropy of what is loosely bound.", "°C": [200, 300, 400], "forward": "In every method its free energy only falls, so it's at the theory's ceiling of kT/h, about 1e13 per s.", "backward": {"rev-vdW-DF2_zero_point_change_to_the_top_eV": -0.08, "rev-vdW-DF2_prefactor_over_the_top_at_300_°C_per_s": "7.0e+12", "log10_rate_constant_per_s": {"rev-vdW-DF2": [4.4, 5.7, 6.6], "r²SCAN+rVV10": [2.7, 4.3, 5.4], "optB88-vdW": [5.0, 6.2, 7.1], "RPBE": [-0.4, 1.7, 3.3], "range": [5.4, 4.5, 3.8], "range_without_RPBE": [2.3, 1.9, 1.7]}}}, "in_rev-vdW-DF2": {"apart": {"SiHN(C(CH3)(NCH3))(CH3)*": "N to 1 Si (×2); C to 1 Si; Si to 1 Ni and 1 Si", "SiN(C(CH3)(NCH3))(CH3)*": "N to 1 Si; Si to 3 Ni and 3 Si", "H*": "H to 1 Si"}, "along_the_path": {"before": {"eV_against_the_top_on_the_structures_mesh": -0.07, "parting_Si16–H17_Å": 1.54, "bonded": "N to 1 Si; Si to 1 Ni and 2 Si"}, "top": {"eV_against_the_top_on_the_structures_mesh": 0.0, "parting_Si16–H17_Å": 1.95, "bonded": "N to 1 Si; Si to 1 Ni and 3 Si; H to 1 Si"}, "after": {"eV_against_the_top_on_the_structures_mesh": -0.13, "parting_Si16–H17_Å": 2.93, "bonded": "N to 1 Si; Si to 1 Ni and 3 Si; H to 1 Si"}}, "at_the_top": {"bonds_to_the_slab_Å": {"N5–Si(s)": [1.88], "Si16–Ni(s)": [2.29], "Si16–Si(s)": [2.33, 2.42, 2.91], "H17–Si(s)": [1.67]}, "own_bonds_Å": {"C1–N5": 1.47, "N5–C6": 1.34, "C6–C7": 1.5, "C6–N11": 1.35, "N11–C12": 1.47, "N11–Si16": 1.84}, "bader_charge_e": -0.63, "bader_charges_e": {"C1": 0.3, "N5": -1.36, "C6": 1.01, "C7": 0.02, "N11": -1.38, "C12": 0.32, "Si16": 0.74}, "work_function_eV": {"clean": 4.92, "with_it": 3.28}, "d_band_centre_of_the_bonded_atoms_when_clean_eV": -2.02, "largest_move_of_a_slab_atom_Å": 0.8, "wavenumbers_cm-1": "390i 41 69 87 106 128 182 189 206 228 249 283 311 350 381 433 443 522 570 653 677 840 967 1004 1025 1081 1089 1113 1139 1152 1266 1348 1366 1376 1409 1415 1433 1441 1447 1453 1468 1498 2918 2929 2949 2989 2996 3015 3016 3027 3079", "structure_Å": "C1 0.00 0.00 2.28; H2 -0.52 0.39 1.40; H3 0.43 0.86 2.83; H4 -0.74 -0.51 2.91; N5 1.05 -0.92 1.83; C6 1.71 -1.63 2.76; C7 1.33 -1.45 4.20; H8 2.12 -1.79 4.88; H9 0.41 -2.00 4.43; H10 1.13 -0.39 4.42; N11 2.68 -2.52 2.46; C12 3.20 -3.41 3.50; H13 2.38 -3.89 4.06; H14 3.87 -2.89 4.20; H15 3.78 -4.21 3.01; Si16 3.38 -2.83 0.78; H17 5.16 -3.48 1.26; Si(s) 1.29 -0.98 -0.04; Si(s) 3.99 -0.92 -0.39; Si(s) 3.03 -5.00 -0.22; Ni(s) 1.48 -3.24 -0.42; Si(s) 6.21 -3.88 0.03"}}, "notes": ["In RPBE the top lies below the reactants or the products, so the barrier is only the rise to the higher of those."], "doubts": ["Some of these results are doubtful; see the notes after them."], "notes_on_the_results": {"doubts": ["SiHN(C(CH3)(NCH3))(CH3)* moves an atom of the slab by 1.09 Å, so it doesn't simply lie on the face as that was cut.", "The top moves an atom of the slab by 0.8 Å, so it doesn't simply lie on the face as that was cut."]}, "run_times": ["a search for a fragment's poses with the learned potential PET-MAD (107 atoms): 891 s on 16 vCPUs (AMD EPYC).", "a search for a step's saddles with the learned potential PET-MAD (107 atoms): 1,218 s on 16 vCPUs (AMD EPYC).", "rev-vdW-DF2 search for a saddle and its ends in our DFT code, with the learned potential PET-MAD choosing the steps (107 atoms): 1,143 s on 16 vCPUs (Intel Xeon).", "rev-vdW-DF2 relaxation of a slab in our DFT code (90 atoms): 40 s on 16 vCPUs (AMD EPYC).", "rev-vdW-DF2 single point on a slab in our DFT code, with a search for lower electronic states, 3 runs (90 to 107 atoms): 25 to 306 s each on 16 vCPUs (AMD EPYC).", "r²SCAN+rVV10 single point on a slab in our DFT code, with a search for lower electronic states, 2 runs (90 to 107 atoms): 170 to 171 s each on 16 vCPUs (AMD EPYC).", "optB88-vdW single point on a slab in our DFT code, with a search for lower electronic states, 2 runs (90 to 107 atoms): 38 to 281 s each on 16 vCPUs (AMD EPYC, Intel Xeon).", "RPBE single point on a slab in our DFT code, with a search for lower electronic states, 2 runs (90 to 107 atoms): 40 to 48 s each on 16 vCPUs (AMD EPYC).", "searches for saddles and their ends with a learned potential, and not DFT (107 atoms): 11 s on one shared H100.", "rev-vdW-DF2 force constants of an adsorbate by finite differences in our DFT code, 3 runs (107 atoms): 629 to 874 s each on 16 vCPUs (AMD EPYC, Intel Xeon)."]}